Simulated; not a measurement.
{"formula": "BaTe3", "space_group": "Pmma", "property": "electric field gradients and quadrupole couplings", "method": {"name": "r²SCAN+rVV10", "program": "dft", "known_error": "In our tests on 74 crystals, 83 quadrupole couplings of various elements lay typically 10% from the measured ones, and within 25% four times in five, though small ones can be far off."}, "notes": ["The gradients are for atoms at rest. Vzz is the tensor's principal value of largest size. A coupling is the size of eQVzz/h, for the isotope's tabulated quadrupole moment Q (Stone, IAEA, INDC(NDS)-0833, 2021). A site's number counts its element's sites in the structure's order.", "Spin–orbit coupling is left out, which can move the gradients at and beside Te. In our tests it moved some heavy elements' by next to nothing, and Bi's in Bi₂Se₃ by over half."], "caution": "Some of these results are doubtful; see the notes after them.", "structure": {"cell": {"a": 11.321, "b": 5.744, "c": 4.508}, "sites": [["Ba", "2a", 0, 0, 0], ["Te", "2d", 0, 0.5, 0.5], ["Te", "2e", 0.25, 0, 0.4771], ["Te", "2f", 0.25, 0.5, 0.2787]], "relaxed_in": "r²SCAN+rVV10", "starting_structure": "a guess, made by putting other elements into another crystal's structure, and relaxing or resizing it with learned potentials"}, "values": {"sites": {"Ba": {"Vzz_1e21_V_per_m2": -2.85, "asymmetry": 0.03, "Vzz_axis": "at 41° to its shortest bond (to Te)", "isotope": "137Ba", "quadrupole_coupling_size_MHz": 16.3, "highest_NQR_line_MHz": 8.14}, "Te1": {"Vzz_1e21_V_per_m2": 87.8, "asymmetry": 0.0}, "Te2": {"Vzz_1e21_V_per_m2": 63.6, "asymmetry": 0.32}, "Te3": {"Vzz_1e21_V_per_m2": -50.3, "asymmetry": 0.63}}}, "ground_state": {"method": "r²SCAN+rVV10", "program": "dft", "energy_above_hull_meV_per_atom": 69, "magnetic_order": "none"}, "notes_on_the_results": {"notes": ["Among the atoms of Ba, Vzz lies along 2 different directions.", "At Te1, Te2 and Te3, a coarser mesh of k-points may change the gradient by up to a quarter, or by 0.04 × 10²¹ V/m² where it is small.", "The remaining notes are on the crystal's structure and ground state.", "The crystal lies 69 meV per atom above another structure of this formula, one from the Materials Project in space group P-42_1m.", "The ground state's bands, in r²SCAN+rVV10, touch or overlap only slightly, and that functional can close a real gap."]}, "run_times": {"this_property": ["r²SCAN+rVV10 single point with electric field gradients, 2 runs (8 atoms): 14 s (640 k-points) and 20 s (1,300 k-points) on 16 vCPUs (AMD EPYC)."]}}